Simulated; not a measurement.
{"formula": "RbLiNpO3", "space_group": "Cmcm", "property": "band gap", "method": {"name": "HSE06, without phonons or spin–orbit coupling", "program": "dft", "known_error": "We have no test on such magnets, and in our tests on four magnetic dioxides of actinides HSE06 missed the measured gap by 0.3 eV on average."}, "notes": ["Spin–orbit coupling, which is left out, splits a partly filled f shell, and may change this gap markedly.", "Coordinates of k are in the reciprocal axes of the conventional cell.", "The remaining notes are on the crystal's structure and ground state.", "A partly filled 5f shell has several states in r²SCAN, and a calculation can end in one that is up to 0.1 eV per atom above the lowest, with another gap and another ranking of the magnetic orders.", "The ground state's moments on neptunium are the spins alone, without the orbital moments that spin–orbit coupling brings. The real moments on neptunium, and their order, may be quite different, or they may vanish.", "r²SCAN puts the filled 5f levels of neptunium too high and the empty ones too low, so the real gap may be much wider than r²SCAN's, as it was by 1.5 to 2 eV in our tests of three dioxides.", "r²SCAN can choose the wrong magnetic order, or give one to a crystal that really has none."], "caution": "Some of these results are doubtful; see the notes after them.", "values": {"band_gap_eV": 2.92, "gap_type": "direct", "valence_top_at": "zone-boundary point k = (0.5, 0.5, 0)", "conduction_bottom_at": "zone-boundary point k = (0.5, 0.5, 0)", "least_direct_gap_eV": 2.92, "band_gap_with_spin_orbit_eV": null}, "structure": {"cell": {"a": 3.538, "b": 12.301, "c": 8.974}, "sites": [["Rb", "4c", 0, 0.2663, 0.25], ["Li", "4c", 0, 0.5444, 0.25], ["Np", "4a", 0, 0, 0], ["O", "4c", 0, 0.966, 0.25], ["O", "8f", 0, 0.3943, 0.5559]], "relaxed_in": "r²SCAN", "starting_structure": "a calculated one from the Alexandria database"}, "ground_state": {"method": "r²SCAN", "program": "dft", "energy_above_hull_meV_per_atom": 0, "band_gap_eV": 1.11, "band_gap_with_spin_orbit_eV": 1.0, "magnetic_order": "ferromagnetic", "kind_of_order_is_decided_in_this_method": false}, "notes_on_the_results": {"notes": ["Both edges belong to the majority spin.", "HSE06's state is the lower of two that were found with the d or f orbitals filled differently, by 7 meV per atom.", "HSE06 with spin–orbit coupling isn't set up here for magnets. The change that the coupling makes in r²SCAN would leave a gap of 2.81 eV, but what it does to this partly filled shell there needn't hold in HSE06.", "The remaining notes are on the crystal's structure and ground state.", "The magnetic order is undecided, since the lowest states are too close to rank with confidence."]}, "run_times": {"this_property": ["HSE06 single point with band energies, 2 runs (12 atoms, 48 k-points, bands at 5 k-points, spin-polarised): 3.1 to 10 min each on 16 vCPUs (Intel Xeon).", "PBEsol+U single point, 2 runs (12 atoms, 20 k-points, spin-polarised): 10 to 23 s each on 4 vCPUs (Intel Xeon).", "PBEsol+U search for the lowest filling of the orbitals (12 atoms, 20 k-points, spin-polarised, light settings): 2.0 min on 4 vCPUs (Intel Xeon).", "Together these used 3.8 vCPU-hours."]}}